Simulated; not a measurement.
{"formula": "CeGdNi2As2", "space_group": "P-3m1", "property": "band gap", "method": {"name": "HSE06, without phonons or spin–orbit coupling", "program": "dft", "known_error": "In our tests HSE06 closed several narrow gaps, of up to 0.3 eV, and an optical one of 0.75 eV. A zero can also be false where the real crystal has a lower symmetry."}, "notes": ["The run keeps the crystal's symmetry, so it could miss a gap that needs orbitals or charges to order.", "The remaining notes are on the crystal's structure and ground state.", "r²SCAN leaves the 4f electron of trivalent Ce at the Fermi level, which can make an insulator a metal. A partly filled 4f shell has several states in r²SCAN, and a calculation can end in one that is up to 0.1 eV per atom above the lowest.", "r²SCAN can give a metal moments that are too large, or that the real one lacks, and can choose the wrong order."], "structure": {"cell": {"a": 4.072, "c": 7.938}, "sites": [["Ce", "1a", 0, 0, 0], ["Gd", "1b", 0, 0, 0.5], ["Ni", "2d", "1/3", "2/3", 0.2459], ["As", "2d", "1/3", "2/3", 0.7416]], "relaxed_in": "r²SCAN", "starting_structure": "a calculated one from the Open Quantum Materials Database"}, "values": {"band_gap_eV": 0.0}, "ground_state": {"method": "r²SCAN", "program": "dft", "energy_above_hull_meV_per_atom": 26, "band_gap_eV": 0.0, "magnetic_order": "ferromagnetic"}, "notes_on_the_results": {"notes": ["Neither spin has a gap at the Fermi level in HSE06."]}, "run_times": {"this_property": ["HSE06 single point with band energies, 2 runs (6 atoms, 196 k-points, bands at 6 k-points, spin-polarised): 4.4 to 8.2 min each on 16 vCPUs (Intel Xeon).", "PBEsol+U single point, 2 runs (6 atoms, 36 k-points, spin-polarised): 8 to 11 s each on 4 vCPUs (Intel Xeon).", "PBEsol+U search for the lowest filling of the orbitals (6 atoms, 36 k-points, spin-polarised, light settings): 32 s on 4 vCPUs (Intel Xeon).", "Together these used 3.4 vCPU-hours."]}}